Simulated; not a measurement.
{"formula": "Zn2Ge3O8", "space_group": "P4_332", "property": "lattice thermal conductivity", "of": {"temperature_K": 600}, "method": {"name": "the phonons' Boltzmann equation with three-phonon, four-phonon and isotope scattering, and wave-like tunnelling between branches, on forces from r²SCAN", "program": "The DFT code, phono3py 4.13 and FourPhonon 1.3, with our own scripts for the force constants", "known_error": "In our test of r²SCAN near 300 K on 44 crystals that are bonded in three dimensions, it lay typically 13% above single crystals' measured values and 50% above polycrystals', and one in ten was off by a factor of 2."}, "notes": ["The crystal is taken as perfectly ordered, and any mixing of its elements on one kind of site, as in a solid solution, would usually lower the conductivity, and greatly if their masses differ widely.", "The conductivity is a mean over directions, for the perfect lattice as it is at 0 K, whether or not that survives to this temperature.", "The force constants were fitted to the forces in 28 randomly displaced supercells, with Born charges found by perturbation theory with r²SCAN.", "The strongest bonds set the cubic forces' share, which says little of a loosely held atom.", "The carriers' medians are weighted by the heat that each mode carries, and that of the free path needn't be the product of the other two. These medians follow whichever modes still carry the heat, so more scattering can raise them.", "Branches are counted from the lowest at each wavevector.", "The phonons' mesh has 125 wavevectors, and a listed mode's share of the heat is that of all its equivalent wavevectors together. The modes nearest Γ also stand for the longer waves that the mesh misses, so their shares, and those of the lowest frequencies, depend on the mesh.", "Tunnelling between branches is in the conductivity, and is left out of the shares of the heat and of the medians.", "The grains' walls are taken to scatter every phonon.", "An element's sites are numbered in the order in which the structure lists them.", "Wavevectors q are in the reciprocal axes of the conventional cell.", "The remaining notes are on the crystal's structure and ground state.", "The gap in r²SCAN is typically 20 to 30% too narrow, by our tests."], "structure": {"cell": {"a": 8.217}, "sites": [["Zn", "8c", 0.0026, 0.0026, 0.0026], ["Ge", "12d", 0.125, 0.3714, 0.8786], ["O", "8c", 0.3877, 0.3877, 0.3877], ["O", "24e", 0.0986, 0.1394, 0.3959]], "relaxed_in": "r²SCAN", "starting_structure": "a calculated one from the Materials Project"}, "values": {"conductivity_W_per_m_K": 5.2, "isotopically_pure_conductivity_W_per_m_K": 5.2, "conductivity_in_100_nm_grains_W_per_m_K": 3.1, "frequency_below_which_heat_is_carried_in_100_nm_grains_cm-1": {"50%": 62, "90%": 137}, "percent_of_heat_by_the_lowest_three_branches_in_100_nm_grains": 77, "lattice_thermal_diffusivity_mm2_per_s": 1.5, "isochoric_heat_capacity_MJ_per_m3_K": 3.53, "heat_carriers": {"median_free_path_nm": 61, "median_speed_km_per_s": 3.6, "median_lifetime_ps": 17, "percent_of_heat_capacity_that_carries_half_the_heat": 0.24}, "frequency_below_which_heat_is_carried_cm-1": {"50%": 47, "90%": 95}, "percent_of_heat_by_frequency_cm-1": {"0 to 40": 32, "40 to 60": 33, "60 to 80": 19, "80 to 100": 7, "100 to 120": 3, "120 to 140": 1, "140 to 160": 1, "over 160": 4}, "percent_of_heat_by_branch": {"1": 32, "2": 33, "3": 22, "4": 3, "5": 1, "6": 1, "7 to 156": 8}, "modes_that_carry_the_most_heat": [{"branch": 2, "at": "q = (1/5, 0, 0)", "equivalent_wavevectors": 6, "frequency_cm-1": 32, "speed_km_per_s": 3.9, "lifetime_ps": 62, "percent_of_heat": 14.2}, {"branch": 1, "at": "q = (1/5, 0, 0)", "equivalent_wavevectors": 6, "frequency_cm-1": 32, "speed_km_per_s": 3.8, "lifetime_ps": 61, "percent_of_heat": 13.2}, {"branch": 3, "at": "q = (1/5, 0, 0)", "equivalent_wavevectors": 6, "frequency_cm-1": 49, "speed_km_per_s": 5.9, "lifetime_ps": 20, "percent_of_heat": 10.4}, {"branch": 2, "at": "q = (1/5, 1/5, 0)", "equivalent_wavevectors": 12, "frequency_cm-1": 45, "speed_km_per_s": 3.7, "lifetime_ps": 27, "percent_of_heat": 9.2}, {"branch": 3, "at": "q = (1/5, 1/5, 0)", "equivalent_wavevectors": 12, "frequency_cm-1": 75, "speed_km_per_s": 5.7, "lifetime_ps": 10, "percent_of_heat": 8.4}, {"branch": 1, "at": "q = (2/5, 1/5, 0)", "equivalent_wavevectors": 24, "frequency_cm-1": 54, "speed_km_per_s": 3.6, "lifetime_ps": 10, "percent_of_heat": 5.3}, {"branch": 1, "at": "q = (1/5, 1/5, 0)", "equivalent_wavevectors": 12, "frequency_cm-1": 29, "speed_km_per_s": 2.6, "lifetime_ps": 26, "percent_of_heat": 4.5}, {"branch": 2, "at": "q = (2/5, 1/5, 0)", "equivalent_wavevectors": 24, "frequency_cm-1": 67, "speed_km_per_s": 2.6, "lifetime_ps": 11, "percent_of_heat": 3.0}], "heat_capacity_weighted_anharmonic_linewidth_percent_of_frequency": 3.3, "cubic_forces_at_classical_thermal_displacements_percent_of_harmonic": 18, "four_phonon_percent_of_heat_carrying_phonons_scattering": 7, "tunnelling_percent_of_conductivity": 14}, "ground_state": {"method": "r²SCAN", "program": "dft", "energy_above_hull_meV_per_atom": 5, "magnetic_order": "none"}, "notes_on_the_results": {"notes": ["The conductivity would be 7% higher without four-phonon scattering, and unchanged in the relaxation-time approximation.", "Our own correction for the longest sound waves, which phono3py's mesh samples poorly, gives 21% of the conductivity.", "Tunnelling isn't calculated again for the mean values without four-phonon scattering, with one isotope of each element and in grains, but is held at 0.74 W/(m K).", "By the fitted force constants, the lowest optical mode at Γ is 112 cm⁻¹, with 55% of its kinetic energy on Zn, 33% on Ge and 12% on O; and the lowest mode of the waves that double the cell, at M, is 68 cm⁻¹, with 46% of its kinetic energy on Ge, 28% on Zn and 26% on O (20% on O2).", "A separate calculation of its harmonic spectrum, by frozen waves, found no imaginary mode at its own wavevectors."]}, "run_times": {"this_property": ["Drawing of randomly displaced supercells: 3 s on 4 vCPUs (AMD EPYC).", "r²SCAN single point, 32 runs: from 25 s (156 atoms, 4 k-points) to 83 s (260 atoms, 4 k-points) on 16 vCPUs (AMD EPYC), summing to 22 min.", "r²SCAN DFPT permittivity and Born charges with their ground state (52 atoms, 3×3×3 k-mesh, further k-points of its own for the field's response): 36 s on 16 vCPUs (AMD EPYC).", "phono3py and FourPhonon, phonon Boltzmann transport with three-phonon scattering and randomly sampled four-phonon processes, after a fit of force constants to given forces (52 atoms, 125 three-phonon q-points): 4.3 min on 16 vCPUs (AMD EPYC).", "Together these used 7.1 vCPU-hours."]}}